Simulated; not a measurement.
{"formula": "Hf2SiAs3", "space_group": "P-4m2", "property": "plasma frequency and Fermi velocity", "method": {"name": "r²SCAN", "program": "The DFT code and BoltzTraP2 26.3.1", "known_error": "In our tests on 28 metals, its plasma frequencies missed the measured ones by 13% in the median and were mostly too high, most of all in the magnets Fe and FeSn, at 1.7 and 2.6 times the measured."}, "notes": ["BoltzTraP2 interpolated the bands from 1092 irreducible k-points. The sums over the Fermi surface are at 300 K, without spin–orbit coupling. The plasma frequency is Drude's, unscreened. All electrons are taken to have one mean free path λ, which isn't calculated. Correlations that make electrons heavier are left out."], "structure": {"cell": {"a": 3.644, "c": 8.174}, "sites": [["Hf", "2g", 0, 0.5, 0.2649], ["Si", "1a", 0, 0, 0], ["As", "1b", 0.5, 0.5, 0], ["As", "2g", 0, 0.5, 0.615]], "relaxed_in": "r²SCAN", "starting_structure": "a calculated one from the Materials Project"}, "values": {"plasma_frequency_eV": 3.87, "rms_fermi_velocity_1e5_m_per_s": 6.18, "resistivity_times_mean_free_path_1e-16_ohm_m2": 22.5, "lowest_plasma_frequency_eV": 1.95, "highest_plasma_frequency_eV": 4.54, "resistivity_times_mean_free_path_along_best_axis_1e-16_ohm_m2": 16.9, "resistivity_times_mean_free_path_along_worst_axis_1e-16_ohm_m2": 68.6}, "ground_state": {"method": "r²SCAN", "program": "dft", "energy_above_hull_meV_per_atom": 11, "magnetic_order": "none"}, "notes_on_the_results": {"notes": ["The plasma frequency is 4.54 eV in the ab plane and 1.95 along c, with a root mean square of 3.87. On their own k-mesh, these sums have 0.27 states per eV and atom at the Fermi level.", "The resistivity times λ is 16.9 × 10⁻¹⁶ Ω m² in the ab plane and 68.6 along c, with a harmonic mean of 22.5."]}, "run_times": {"this_property": ["r²SCAN single point with band energies, 5 runs (6 atoms, 384 k-points): from 20 s (bands at 192 k-points) to 40 s (bands at 320 k-points) on 4 vCPUs (AMD EPYC), summing to 2.5 min.", "r²SCAN single point with band energies, 2 runs (6 atoms, 384 k-points): 13 s (bands at 455 k-points) and 23 s (bands at 1,092 k-points) on 16 vCPUs (AMD EPYC).", "BoltzTraP2, band interpolation and Boltzmann transport, 4 runs (6 atoms, 3 bands): from 6 s (75 irreducible k-points) to 14 s (1,092 irreducible k-points) on 4 vCPUs (AMD EPYC), summing to 33 s.", "Together these used 22 vCPU-minutes."]}}